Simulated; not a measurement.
{"formula": "Ce3PdS6", "space_group": "Cmc2_1", "property": "orbital make-up of the electronic states", "method": {"name": "r²SCAN, with Löwdin's projections of the states", "program": "our DFT code", "known_error": "In our tests on 61 crystals, our DFT code and VASP agreed within 0.05 eV on a centre and 1 point on a share nine times in ten, but another choice of orbitals often changes a share by 10 to 60% of itself, and typically moves a centre by 0.1 eV, or by 0.3 for an early metal's d and 0.7 for a metal's p."}, "notes": ["Our DFT code projects the states on free atoms' orbitals, made orthogonal by Löwdin's method, and our own script averages over energy, so counts and shares are approximate.", "A shell's centre is the mean energy of the middle 80% of its filled states, over all its element's atoms, and its marks are the means around their 10% and 90% points. Its count includes its share of the bonds, so a formally empty shell has one too.", "Energies are from the valence-band top, and states are counted down to −12 eV, or −17 for Ce 5d and S 3p. A shell may have gaps between its marks, so its centre is a mean and needn't be a level. Weight in a distant band can pull a mark far out, and the centre too.", "The shares of the highest filled and the lowest empty state are means over any states that are degenerate with them. Those within 0.3 eV can differ, since a flatter band nearby can outweigh that state.", "The rest of the states lies in shells that aren't named, such as most elements' outer s, or in no orbital, as between the atoms. Most metals' empty p shells aren't projected on, so their neighbours' counts and shares take in part of that weight.", "The d shell of Ce is wide enough to take in part of the neighbours' states, so its weight in the filled states can be too high.", "These states are calculated without spin–orbit coupling, which would split Ce 4f.", "The remaining notes are on the crystal's structure and ground state.", "r²SCAN leaves the 4f electron of trivalent Ce at the Fermi level, which can make an insulator a metal. A partly filled 4f shell has several states in r²SCAN, and a calculation can end in one that is up to 0.1 eV per atom above the lowest."], "caution": "The crystal's structure or ground state is in some doubt; see the notes after the results.", "structure": {"cell": {"a": 10.826, "b": 13.305, "c": 6.431}, "sites": [["Ce", "4a", 0, 0.1113, 0], ["Ce", "8b", 0.1773, 0.3947, 0.0875], ["Pd", "4a", 0, 0.3064, 0.6579], ["S", "4a", 0, 0.2766, 0.2766], ["S", "4a", 0, 0.4719, 0.7982], ["S", "8b", 0.1615, 0.027, 0.2929], ["S", "8b", 0.176, 0.2303, 0.8226]], "relaxed_in": "r²SCAN", "starting_structure": "a calculated one from the Alexandria database"}, "values": {"filled_shells": {"Ce 5d": {"electrons_per_atom": 2.1, "centre_eV": null, "lower_mark_eV": null, "upper_mark_eV": -1.2}, "Ce 4f": {"electrons_per_atom": 1.0, "centre_eV": -1.26, "lower_mark_eV": -3.0, "upper_mark_eV": -0.2}, "Pd 4d": {"electrons_per_atom": 9.0, "centre_eV": -2.23, "lower_mark_eV": -4.2, "upper_mark_eV": -0.3}, "S 3p": {"electrons_per_atom": 4.5, "centre_eV": -2.96, "lower_mark_eV": -4.4, "upper_mark_eV": -1.1}}, "shares_within_0.3_eV_of_the_valence_band_top_percent": {"Pd 4d": 35, "S 3p": 30, "Ce 4f": 25, "Ce 5d": 7, "the rest": 4}, "shares_within_0.3_eV_of_the_conduction_band_bottom_percent": {"Ce 4f": 97, "Ce 5d": 1, "S 3p": 1, "Pd 4d": 1, "the rest": 1}, "shares_of_the_highest_filled_state_percent": {"Pd 4d": 33, "S 3p": 32, "Ce 4f": 25, "Ce 5d": 6, "the rest": 3}, "shares_of_the_lowest_empty_state_percent": {"Ce 4f": 95, "Ce 5d": 3, "Pd 4d": 1, "the rest": 1}}, "ground_state": {"method": "r²SCAN", "program": "our DFT code", "energy_above_hull_meV_per_atom": 120, "magnetic_order": "none"}, "notes_on_the_results": {"notes": ["Part of Ce 5d lies far down, among the s bands, which pull its lower mark down to −12.4 eV, and can pull its centre too, which comes out at −4.24 eV, so neither is given as a value.", "The remaining notes are on the crystal's structure and ground state.", "In r²SCAN, a gap as narrow as this crystal's is often half the real one, or less.", "Its Ce comes out tetravalent, with no moment, which is doubtful in a compound without N, O, F or Cl: in our tests Ce was trivalent in all 30 such compounds that had a gap and a measured structure, though most of their formulas ask for that. So the real crystal, if it exists, may have moments on Ce, and then a narrower gap or none, whatever the method's usual error."]}, "run_times": {"this_property": ["Our DFT code, r²SCAN single point with density of states (20 atoms, 80 k-points, 441-point k-mesh for the density of states): 3.1 min on 16 vCPUs (Intel Xeon)."]}}